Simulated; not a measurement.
{"series": "H in place of N at the dislocations of AlN", "what_changes": "the dislocation", "about": "These values are gathered from the members' own records, and the series may have further members that aren't given here. A pair of members is compared in the methods that have both. The methods disagree on it if two put it in opposite orders, each by more than any stated margin, and it's otherwise too close to tell if one is within that margin. Signs are counted likewise. A percentage is null where the mean size is within the margin. Agreement between methods doesn't show that they're right.", "quantities": [{"quantity": "the binding energy at the best place found, with the Fermi level at mid-gap unless a note says otherwise, in eV (positive for attraction)", "methods_and_checks": ["Plane-wave PAW DFT, on periodic arrays of dislocations 1 to 4 nm apart. r²SCAN relaxed the structures, and the other methods are single points. This kind of calculation missed its small check against measurements. In Si, r²SCAN binds neutral O 44% and neutral B 90% more strongly than measured, and neutral Au 53% more weakly, though measurements average over sites. A weaker check of sites, mostly against images of nitride alloys, passed with 9 of 10: in eight cases in GaN, AlN and diamond (four from one experiment) r²SCAN puts the solute on the observed side of the core, as its size alone would, and in GaN it picks the dislocation that gathers more Al, but not the one that gathers more Mg. Binding energies in other hosts, and the charge levels, are unchecked."], "members": [{"member": "perfect basal screw dislocation (shuffle set)", "note": "Its charge is +1 at the core and +2 in the perfect crystal.", "r²SCAN": 2.12, "HSE06": 1.81, "dielectric-dependent r²SCAN hybrid": 1.98}, {"member": "threading edge (a-type) dislocation (4 ring)", "note": "Its charge is +2 at the core and +2 in the perfect crystal. Its record lists doubts.", "r²SCAN": 3.62, "HSE06": 3.57, "dielectric-dependent r²SCAN hybrid": 3.73}, {"member": "threading screw (c-type) dislocation", "note": "Its charge is 0 at the core and +2 in the perfect crystal.", "r²SCAN": 4.92, "HSE06": 4.45, "dielectric-dependent r²SCAN hybrid": 4.59}, {"member": "threading mixed (a+c) dislocation", "note": "Its charge is +2 at the core and +2 in the perfect crystal. Its record lists doubts.", "r²SCAN": 3.61, "HSE06": 3.55, "dielectric-dependent r²SCAN hybrid": 3.6}], "agreement": {"margin": 0.03, "all methods": {"on_each_member's_sign": {"agree": 4, "disagree": 0}, "on_each_pair's_order": {"agree": 5, "disagree": 0, "too_close_to_tell": 1}}, "HSE06 against r²SCAN": {"on_each_member's_sign": {"agree": 4, "disagree": 0}, "on_each_pair's_order": {"agree": 5, "disagree": 0, "too_close_to_tell": 1}, "mean_difference": -0.223, "mean_absolute_difference_as_percent_of_the_mean_size": 6.2, "mean_absolute_difference_in_changes_between_members_as_percent_of_their_mean_size": 18.0}, "dielectric-dependent r²SCAN hybrid against r²SCAN": {"on_each_member's_sign": {"agree": 4, "disagree": 0}, "on_each_pair's_order": {"agree": 5, "disagree": 0, "too_close_to_tell": 1}, "mean_difference": -0.0925, "mean_absolute_difference_as_percent_of_the_mean_size": 4.1, "mean_absolute_difference_in_changes_between_members_as_percent_of_their_mean_size": 17.2}}}]}